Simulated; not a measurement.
{"material": "amorphous Si₇₁P₁₈Ca₁₁ oxide", "nominal_atomic_percent": {"Ca": 3.69, "O": 66.44, "P": 6.04, "Si": 23.83}, "how_its_cells_were_made": "The learned potential PET-MAD-S 1.6 cooled 6 melts of about 100 atoms (starting temperature 3900 to 4400 K) at 85 to 96 K/ps, with its pressure corrected to DFT's, to 45% of their starting temperature, and then to 300 K in a few ps. VASP, in r²SCAN+rVV10 without spin, then relaxed each glass's atoms and volume at 0 K. Springs kept the hot anions from pairing. So fast a quench leaves more disorder than a real glass has, and the composition may really crystallise or unmix.", "cell": "Number 3 of 6. One cell's values scatter about the glass's.", "atoms_in_the_cell": {"Ca": 3, "O": 66, "P": 6, "Si": 24}, "structure": {"method": "A learned potential's quench, last relaxed in r²SCAN+rVV10 by our DFT code.", "cubic_cell_side_angstrom": 11.207, "positions_angstrom": {"Ca": [[5.12, 2.46, 8.64], [8.89, 6.13, 5.08], [3.27, 6.49, 10.31]], "O": [[0.05, 3.67, 1.66], [0.13, 5.87, 3.04], [1.88, 3.88, 3.59], [8.78, 1.8, 3.32], [8.36, 3.16, 5.49], [2.78, 2.3, 10.19], [5.39, 7.56, 2.4], [8.39, 4.81, 3.18], [7.52, 7.34, 6.26], [0.26, 0.3, 7.3], [6.82, 9.58, 2.55], [9.3, 2.02, 7.5], [9.24, 2.17, 0.85], [3.76, 6.15, 8.15], [6.89, 1.31, 7.16], [4.92, 7.84, 6.76], [3.27, 10.96, 11.01], [10.75, 8.93, 10.56], [7.79, 5.93, 9.17], [1.06, 2.78, 8.22], [1.78, 2.53, 5.92], [2.66, 7.23, 6.08], [4.5, 5.55, 5.79], [0.01, 6.09, 0.42], [4.1, 3.08, 4.79], [4.74, 10.02, 9.09], [3.88, 5.74, 1.47], [1.34, 4.52, 10.12], [5.89, 8.61, 4.55], [8.5, 7.65, 11.05], [7.15, 0.69, 1.53], [0.43, 9.03, 7.98], [5.45, 6.9, 11.13], [10.56, 3.67, 4.23], [7.28, 10.8, 9.0], [6.51, 9.9, 6.66], [3.42, 3.35, 7.61], [2.26, 1.26, 3.82], [2.17, 9.85, 6.25], [6.3, 9.87, 0.04], [1.9, 10.34, 2.3], [9.88, 4.7, 9.65], [0.33, 6.75, 9.18], [10.25, 8.02, 1.82], [9.3, 8.02, 8.61], [1.62, 7.73, 1.86], [2.7, 8.52, 10.05], [0.41, 1.13, 1.83], [6.17, 3.56, 6.55], [10.28, 1.25, 5.24], [2.32, 10.8, 8.66], [7.76, 7.38, 3.36], [6.91, 3.13, 2.07], [7.82, 3.67, 8.4], [0.93, 8.56, 4.29], [5.14, 1.69, 10.71], [9.36, 5.28, 7.22], [6.44, 5.44, 1.69], [8.85, 10.03, 0.88], [8.96, 10.78, 6.86], [3.25, 8.77, 3.94], [1.48, 4.87, 6.83], [6.04, 4.55, 4.01], [6.7, 8.29, 9.15], [3.06, 1.54, 1.47], [0.16, 2.22, 10.64]], "P": [[3.95, 6.64, 6.77], [6.56, 8.22, 3.23], [1.98, 3.52, 7.15], [5.2, 6.39, 1.3], [7.0, 4.5, 2.8], [8.77, 4.91, 8.52]], "Si": [[6.35, 8.37, 6.13], [8.04, 7.51, 9.49], [10.85, 8.22, 9.09], [7.45, 10.98, 7.4], [8.05, 1.95, 1.92], [1.93, 0.75, 2.32], [1.3, 10.32, 7.54], [5.2, 4.11, 5.39], [7.29, 10.35, 1.2], [0.04, 5.5, 10.13], [0.22, 6.91, 1.8], [1.92, 8.89, 2.96], [3.68, 1.31, 11.17], [2.54, 2.7, 4.5], [10.86, 2.26, 0.96], [3.22, 9.96, 9.74], [7.8, 2.72, 6.97], [1.35, 2.9, 9.8], [9.6, 8.67, 0.48], [9.52, 2.49, 4.57], [2.28, 8.59, 5.26], [6.21, 9.76, 9.64], [10.05, 0.8, 6.77], [0.38, 4.26, 3.13]]}}, "density": {"method": "The volume that VASP's r²SCAN+rVV10 gave after the learned potential's quench.", "known_error": "It was 4% from the measured density (root mean square) in 45 oxide glasses and dense films.", "g_per_cm3": 2.4}, "thermal_conductivity": {"method": "Calculated by the harmonic theory of Allen and Feldman, in r²SCAN+rVV10 without spin, by our plane-wave PAW DFT code. That relaxed the cell's atoms again at its volume, to 0.003 eV/Å, and found its force constants by perturbation theory, at 500 eV and Γ. They were interpolated to 4×4×4 wavevectors, with the long-ranged forces of the Born charges. A mode's diffusivity sums its couplings to the others by the heat flux, and we gave that sum's delta function a Gaussian's standard deviation of 1.5 meV, which is four spacings of the lower half of the modes. The modes have Bose–Einstein statistics, and the structure is frozen at every temperature. Anharmonicity, the long free paths of sound waves, any electrons' heat and a film's interfaces are left out.", "known_error": "It usually reads low, and it failed its check on films. For about 55 bulk oxide glasses at room temperature, it gave a median 0.8 of the measured value, and 0.65 to 1.1 for eight in ten. About a quarter of those were measured as diffusivities, which we multiplied by our own heat capacities. For 19 oxide and nitride films the median was 0.8 too, but that range was 0.5 to 1.6, and it predicted the changes between one laboratory's films no better than assuming none. In–Zn and In–Ga–Zn oxides read 0.45 to 0.75, and no oxide of Hf or Zr could be checked. Other temperatures are nearly unchecked, and the cold values can be much lower still, as Si₃N₄'s was at 100 K.", "at_300_k_w_per_m_k": 0.802, "along_x_y_and_z_at_300_k_w_per_m_k": [0.691, 0.898, 0.818], "by_temperature_w_per_m_k": {"100 K": 0.413, "150 K": 0.562, "200 K": 0.667, "250 K": 0.744, "300 K": 0.802, "400 K": 0.884, "500 K": 0.937, "600 K": 0.972}}, "dielectric_response": {"method": "Perturbation theory in r²SCAN+rVV10 by our DFT code, on a shifted 2×2×2 mesh, with the ions' part from the harmonic modes at Γ. One soft mode can dominate that part in a cell.", "known_error": "These weren't themselves checked against measurements. In 356 oxide cells both constants were a median 2% above those of a method in VASP, whose static constant erred by about 25% against measured oxides. That one was 1.6 to 1.8 times too high for five of nine films with much La or Zr, and only 0.4 to 0.6 of the four highest measured constants, those of Nb₂O₅, SrTa₂O₆, LaLuO₃ and a bismuth borate.", "electronic_dielectric_constant": 2.27, "static_dielectric_constant": 5.03, "mean_born_charges_e": {"Ca": 2.39, "O": -1.6, "P": 3.45, "Si": 3.23}}, "run_times": ["r²SCAN+rVV10 relaxation, perturbation theory with a field and Allen–Feldman sums in our DFT code (99 atoms): 424 s on 16 vCPUs (AMD EPYC)."]}